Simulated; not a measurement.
{"formula": "C9H18N4O5", "space_group": "P2_1", "property": "spin–orbit splittings at the band edges", "method": {"name": "r²SCAN with spin–orbit coupling", "program": "dft", "known_error": "In our tests on 11 semiconductors with no atom heavier than tellurium, r²SCAN's split-off energies were typically 5% under the measured ones (in Carrier and Wei, arXiv:cond-mat/0403409), while its gaps are usually too narrow, and its spin splittings have had only one test against measurement (Sakano et al., arXiv:1205.3005)."}, "notes": ["The bands, and so the gap, were made self-consistent with spin–orbit coupling, with no atom moved.", "Coordinates of k are in the reciprocal axes of the conventional cell.", "The remaining notes are on the crystal's structure and ground state.", "In a crystal of molecules, the gap in r²SCAN+rVV10 was typically 35 to 45% narrower than by G₀W₀ in our tests."], "values": {"r²SCAN_gap_without_the_coupling_eV": 4.12, "r²SCAN_gap_with_the_coupling_eV": 4.12, "valence_top_at": "zone-boundary point k = (0.5, 0, 0)", "conduction_bottom_at": "zone-boundary point k = (0, 0, 0.5)", "valence_spin_splitting_meV": 0, "valence_spin_splitting_coefficient_α_eV_Å": "under 0.05", "conduction_spin_splitting_meV": 0, "conduction_spin_splitting_coefficient_α_eV_Å": "under 0.05"}, "structure": {"cell": {"a": 4.554, "b": 14.713, "c": 8.844, "beta": 90.44}, "sites": [["C", "2a", 0.0195, -0.0079, 0.2081], ["C", "2a", 0.041, 0, 0.4967], ["C", "2a", 0.0884, 0.0644, 0.1171], ["C", "2a", 0.1705, 0.9622, 0.3492], ["C", "2a", 0.2447, 0.9705, 0.6252], ["C", "2a", 0.2684, 0.7904, 0.8963], ["C", "2a", 0.2879, 0.4912, 0.9783], ["C", "2a", 0.408, 0.8309, 0.7568], ["C", "2a", 0.4628, 0.2601, 0.3533], ["H", "2a", 0.0656, 0.2246, 0.7723], ["H", "2a", 0.028, 0.6279, 0.4031], ["H", "2a", 0.0204, 0.851, 0.6239], ["H", "2a", 0.0859, 0.746, 0.8648], ["H", "2a", 0.1261, 0.623, 0.5844], ["H", "2a", 0.1162, 0.6073, 0.0906], ["H", "2a", 0.1811, 0.475, 0.4851], ["H", "2a", 0.1866, 0.844, 0.9705], ["H", "2a", 0.1663, 0.8881, 0.3567], ["H", "2a", 0.2314, 0.1273, 0.4608], ["H", "2a", 0.2618, 0.114, 0.1264], ["H", "2a", 0.2851, 0.7233, 0.2364], ["H", "2a", 0.3433, 0.3447, 0.7891], ["H", "2a", 0.3574, 0.2868, 0.638], ["H", "2a", 0.4011, 0.9825, 0.3433], ["H", "2a", 0.4273, 0.7497, 0.9597], ["H", "2a", 0.4662, 0.4759, 0.0547], ["H", "2a", 0.4118, 0.3765, 0.213], ["O", "2a", 0.1084, 0.6845, 0.2352], ["O", "2a", 0.2838, 0.2911, 0.4495], ["O", "2a", 0.3858, 0.2824, 0.7483], ["O", "2a", 0.4424, 0.0207, 0.6715], ["O", "2a", 0.4608, 0.6785, 0.6552], ["N", "2a", 0.0301, 0.1004, 0.4922], ["N", "2a", 0.1079, 0.5624, 0.0006], ["N", "2a", 0.1978, 0.8846, 0.6698], ["N", "2a", 0.2183, 0.4468, 0.853]], "relaxed_in": "r²SCAN+rVV10", "starting_structure": "a measured one from the Crystallography Open Database"}, "ground_state": {"method": "r²SCAN+rVV10", "program": "dft", "energy_above_hull_meV_per_atom": 115, "magnetic_order": "none"}, "notes_on_the_results": {"notes": ["Without the coupling, neither edge is a threefold level that lies clear of the other bands, so no split-off energy is given.", "Spins at the valence edge: the band's two branches lie within 1 meV of each other. Near the zone-boundary point k = (0.5, 0, 0) they have no splitting that is linear in k, or one with a coefficient under 0.05 eV Å.", "Spins at the conduction edge: the band's two branches lie within 1 meV of each other. Near the zone-boundary point k = (0, 0, 0.5) they have no splitting that is linear in k, or one with a coefficient under 0.05 eV Å.", "The remaining notes are on the crystal's structure and ground state.", "Its volume ends 6% smaller than in the measured structure from which it began. The calculation leaves out thermal and zero-point expansion."]}, "run_times": {"this_property": ["r²SCAN single point, 2 runs (72 atoms): 14 s (16 k-points) and 33 s (72 k-points) on 16 vCPUs (Intel Xeon).", "r²SCAN single point with band energies, 2 runs (72 atoms, 16 k-points): 19 s (bands at 15 k-points) and 32 s (bands at 41 k-points) on 16 vCPUs (Intel Xeon).", "r²SCAN+SOC single point with band energies (72 atoms, 16 k-points, with a search for the band edges over many further k-points): 4.9 min on 16 vCPUs (Intel Xeon).", "Together these used 1.7 vCPU-hours."]}}